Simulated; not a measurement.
{"formula": "Cs3AsS4", "space_group": "Pnma", "property": "doping limits", "method": {"name": "r²SCAN+rVV10 supercells of the charged native defects, at one k-point, corrected for their size, and set against HSE06's band edges", "program": "VASP 6.6.1, with our DFT code for the band edges and the permittivity, and pydefect 0.10.1 for the correction", "known_error": "Where two crystals' limits differed by 0.75 eV or more, the one with the lower value had reached the higher measured carrier density in 26 of 26 p-type pairs, mostly against three oxides, and 36 of 47 n-type ones, and in wide gaps the limits can be too hopeful by 0.7 eV or more."}, "notes": ["A limit is the Fermi level at which the first of these native defects costs nothing, and says nothing of whether a dopant dissolves or is shallow.", "The remaining notes are on the crystal's structure and ground state.", "The gap in r²SCAN+rVV10 is typically 20 to 30% too narrow, by our tests."], "caution": "Some of these results are doubtful; see the notes after them.", "structure": {"cell": {"a": 9.691, "b": 11.579, "c": 9.68}, "sites": [["Cs", "4c", 0.1577, 0.25, 0.0938], ["Cs", "8d", 0.0373, 0.5391, 0.2956], ["As", "4c", 0.2255, 0.25, 0.522], ["S", "4c", 0.018, 0.25, 0.4343], ["S", "4c", 0.2129, 0.25, 0.746], ["S", "8d", 0.1682, 0.5948, 0.9551]], "relaxed_in": "r²SCAN+rVV10", "starting_structure": "a calculated one from the Alexandria database"}, "values": {"host_band_gap_eV": 3.47, "p_type_limit_above_valence_band_eV": null, "n_type_limit_below_conduction_band_eV": null, "growth_for_these_limits": "the best for each doping"}, "ground_state": {"method": "r²SCAN+rVV10", "program": "our DFT code", "energy_above_hull_meV_per_atom": 0, "magnetic_order": "none"}, "notes_on_the_results": {"notes": ["The limits are from vacancies of Cs, As and S; the vacancy of a whole AsS₄ ion; interstitial Cs, As and S; the antisites S on Cs, S on As, Cs on S and As on S. Net charges are in brackets, with any spin. With its electrons paired, each is taken at its usual charges, or, if it has none, at growing charges of both signs, up to one that is too great for it, and beyond 4 only as far as its ions' full charges lead. Unpaired electrons are tried where one of those states has a level for them. A listed state needn't be the defect's stable one anywhere in the gap, and at a high charge may include carriers that the host traps beside it. No molecular ion was calculated as an interstitial. The supercell has 64 atoms, and its images lie 13.7 Å apart. There, at one mean-value k-point, away from Γ, VASP relaxed 67 defect structures with PBEsol, and then, with r²SCAN+rVV10, each defect's best at each charge that it held. A relaxation stops, often at its first step in the second functional, once it is predicted to gain under 4 meV more in the first or 8 meV in the second, and that gain is counted. One that runs out of steps may have up to 50 meV left. The size correction (after Kumagai and Oba) uses a static permittivity of 6.5 to 8.5 by axis.", "Aligned by the mean electrostatic potential, HSE06's valence-band top lies 0.44 eV below r²SCAN+rVV10's, and its conduction-band bottom 0.33 eV above r²SCAN+rVV10's, whose gap is 2.70 eV with the supercell's settings. HSE06 can make a gap this wide too narrow, and both limits too hopeful. In our tests the limits were up to 0.7 eV too hopeful in main-group oxides and nitrides, and the gaps fell shortest in salts, while those of titanates and a tantalate were about right. The chemical potentials are bounded by the crystal's competing phases, calculated in our DFT code with r²SCAN+rVV10 at 0 K. Any lower form of its own formula is ignored.", "p-type limit: not settled, since the whole cell rearranged around interstitial As (5+), which might pin first. The structures that did settle put it at 0.16 eV or more, counted from the valence-band top into the gap. With the Fermi level at that value, S on Cs (+), the S vacancy (2+) and S on As (+) cost nothing. This is with chemical potentials, counted from the elements at 0 K, of −2.49 eV for Cs, −0.92 eV for As and −0.13 eV for S.", "In that growth, with the Fermi level at the valence-band top, the formation energies, in the order in which the donors would pin it, are −0.16 eV for S on Cs (+), −0.32 eV for the S vacancy (2+), −0.16 eV for S on As (+), −0.14 eV for the S vacancy (+, spin 1/2), −0.12 eV for the AsS₄ vacancy (3+), −0.02 eV for interstitial Cs (+), 0.02 eV for interstitial As (3+), 0.08 eV for Cs on S (2+, spin 1/2), 0.19 eV for S on Cs (3+), 0.44 eV for Cs on S (3+), 0.40 eV for S on Cs (2+, spin 1/2), 0.48 eV for interstitial As (2+, spin 1/2) and 0.54 eV for Cs on S (+). Where a defect costs more at a greater charge, by these energies it never takes that charge with the Fermi level in the gap. S on Cs (+) has 4 S at 2.04 to 3.65 Å, 1 As at 3.55 Å and 1 Cs at 3.87 Å, where Cs had 7 S at 3.47 to 3.62 Å, 1 As at 3.95 Å and 2 Cs at 4.05 to 4.12 Å (of which 1 Cs is now 4.33 Å away and 3 S are now 3.90 to 4.79 Å away), and lies 0.9 Å off the site, and 2 S atoms have moved 0.8 to 0.9 Å towards the defect's site.", "n-type limit: not settled, since the whole cell rearranged around one form of the S vacancy (2−), which might pin first. The structures that did settle put it at 0.29 eV or more, counted from the conduction-band bottom into the gap. With the Fermi level at that value, the Cs vacancy (−) and the S vacancy (2−) cost nothing. This is with chemical potentials, counted from the elements at 0 K, of −1.65 eV for Cs, −1.26 eV for As and −0.67 eV for S, in equilibrium with solid Cs₂S₂ (structure by analogy). The limit depends on how stable solid Cs₂S₂ really is, for which only a predicted structure was used.", "In that growth, with the Fermi level at the conduction-band bottom, the formation energies, in the order in which the acceptors would pin it, are −0.29 eV for the Cs vacancy (−), −0.58 eV for the S vacancy (2−), −0.23 eV for S on Cs (3−), 0.20 eV for interstitial S (2−), 0.43 eV for S on Cs (2−, spin 1/2), 0.53 eV for interstitial S (−, spin 1/2), 1.09 eV for Cs on S (2−, spin 1/2), 2.25 eV for the As vacancy (4−, spin 1/2), 2.88 eV for the As vacancy (5−), 0.81 eV for S on Cs (−), 0.88 eV for Cs on S (−) and 1.48 eV for As on S (−). Where a defect costs more at a greater charge, by these energies it never takes that charge with the Fermi level in the gap. For Cs on S (3−) there is only a rough estimate from PBEsol, by which it would pin the Fermi level later. Around the Cs vacancy (−), its 5 nearest S (at first 3.41 to 3.66 Å away) move by up to 0.2 Å outwards, and its 2 nearest Cs (at first 4.05 Å away) move about 0.4 Å inwards.", "Interstitial As (5+) and interstitial As (4+) are left out, since each doesn't hold that charge here, and takes electrons from the valence band or from distant atoms. The S vacancy (−) is left out, since it doesn't hold that charge here, and gives electrons to the conduction band or to distant atoms. Whether a defect holds a charge was tested only in PBEsol or r²SCAN, so a state that is left out might be held with the Fermi level between r²SCAN's band edge and HSE06's."]}, "run_times": {"this_property": ["Our DFT code, r²SCAN single point (32 atoms, 8 k-points): 21 s on 4 vCPUs (Intel Xeon).", "Our DFT code, r²SCAN single point (32 atoms, 36 k-points): 8 s on 16 vCPUs (AMD EPYC).", "Our DFT code, r²SCAN single point with band energies, 3 runs (32 atoms): from 9 s (3×3×3 k-mesh, bands at 4 k-points) to 41 s (8 k-points, bands at 46 k-points) on 16 vCPUs, summing to 64 s.", "Our DFT code, HSE06 single point (32 atoms, 4 k-points): 92 s on 32 vCPUs (Intel Xeon).", "Our DFT code, r²SCAN DFPT Γ-point phonons, permittivity and Born charges with their ground state (32 atoms, 3×3×3 k-mesh, further k-points of its own for the field's response): 3.9 min on 16 vCPUs (Intel Xeon).", "pydefect, finite-size charge corrections, 93 runs: 2 to 4 s each on 4 vCPUs, summing to 3.7 min.", "Our DFT code, r²SCAN DFPT permittivity and Born charges with their ground state (32 atoms, 3×3×3 k-mesh, further k-points of its own for the field's response): 87 s on 16 vCPUs (Intel Xeon).", "Our DFT code, RPA@r²SCAN dielectric matrix at one q-point with its ground state (32 atoms, 1 k-point, 4,531 empty bands, 100 eV screening cutoff): 11 min on 16 vCPUs (Intel Xeon).", "Our DFT code, DD-RSH-CAM single point (32 atoms, 4 k-points): 2.4 min on 32 vCPUs (Intel Xeon).", "Its runs, timed or not, include those on the perfect crystal, and any on an element, but not those behind its hull of competing phases."]}}